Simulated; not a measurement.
{"formula": "Mg2In2Se5", "space_group": "P-3m1", "property": "core-level shift in X-ray photoemission", "of": {"line": "Mg 2p", "reference": "magnesium, in space group 194"}, "method": {"name": "r²SCAN without spin–orbit coupling, with a core electron taken out of one atom in a supercell of 81 atoms, and the valence electrons relaxed (ΔSCF). Our own script subtracts the reference crystal's result", "program": "VASP 6.6.1, with our DFT code and pydefect 0.10.1 for a charged supercell's images", "known_error": "In our tests on 31 lines of mostly covalent crystals with a gap and no oxygen or halogen, it missed the measured shifts by 0.3 eV on average, usually too high, and by about 0.9 in diamond, AlN and ZnS, while in ionic oxides most shifts were about 1 eV too high."}, "notes": ["The hole leaves the supercell charged. The screening part includes a correction of +0.25 eV for its periodic images, with the electrons' permittivity of 6.2 to 6.6 that our DFT code gives in r²SCAN.", "Counted from the valence band's top, as the known error's measurements of such crystals are too, a shift tells as much of that top as of the atom's charge. Counted from the Fermi level, as most spectra are, the line would lie higher by up to that top's real distance from the conduction band. The top is r²SCAN's, whose error differs between kinds of state, so a small shift between two crystals with unlike tops may be the functional's.", "A positive shift is a higher binding energy than the reference's. The initial-state part is from the level's depth in the ground state, and the screening part is positive where the hole is screened less well than in the reference. Satellites, vibrations and surfaces are left out.", "The level's depth is from the crystal's own cell, and the screening part from two runs of the supercell with the same settings, with the hole and without. There the hole's atom is a species of its own, and the others may have softer PAW files.", "The reference was calculated at its measured structure."], "caution": "The crystal's structure or ground state is in some doubt; see the notes after the results.", "structure": {"cell": {"a": 4.021, "c": 16.431}, "sites": [["Mg", "2d", "1/3", "2/3", 0.0957], ["In", "2d", "1/3", "2/3", 0.6714], ["Se", "1a", 0, 0, 0], ["Se", "2d", "1/3", "2/3", 0.404], ["Se", "2d", "1/3", "2/3", 0.8233]], "relaxed_in": "r²SCAN+rVV10", "starting_structure": "a calculated one, made by putting other elements into a structure from the Materials Project or the Crystallography Open Database and relaxing it with the learned potential PET-OMat"}, "values": {"binding_energy_from_the_valence_band_top_eV": 49.79, "binding_energy_shift_eV": 0.29, "initial_state_part_eV": -0.94, "screening_part_eV": 1.23, "counted_from": "the valence band's top", "reference_counted_from": "the Fermi level"}, "ground_state": {"method": "r²SCAN+rVV10", "program": "our DFT code", "energy_above_hull_meV_per_atom": 11, "magnetic_order": "none"}, "notes_on_the_results": {"notes": ["The remaining notes are on the crystal's structure and ground state.", "At its size, the gap in r²SCAN+rVV10 is typically 20 to 40% too narrow, by our tests, and can be under half the real one."]}, "run_times": {"this_property": ["Our DFT code, r²SCAN DFPT permittivity and Born charges with their ground state (9 atoms, 225 k-points, further k-points of its own for the field's response): 42 s on 16 vCPUs (AMD EPYC).", "pydefect, image-charge correction: 2 s on 4 vCPUs (AMD EPYC).", "Its runs, timed or not, include those on its reference."]}}